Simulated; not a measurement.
{"formula": "Ba4Ta2O9", "space_group": "P6_3/m", "property": "band gap under pressure", "method": {"name": "r²SCAN, from cells of slightly less and more volume with the shape and atoms relaxed, at 0 K", "program": "dft", "known_error": "In our tests of r²SCAN on nine mostly stiff crystals without moments, the gap's dE/d ln V was on average 1.0 eV from the measured one and its dE/dP 7 meV per GPa, though a soft crystal's error per GPa can be many times that."}, "notes": ["The slopes leave out spin–orbit coupling, which can change them.", "The remaining notes are on the crystal's structure and ground state.", "In a wide-gap oxide of Ti, V, Nb, Ta, Mo or W, the gap in r²SCAN is typically 0 to 15% below the measured edge of absorption, by our tests."], "caution": "Some of these results are doubtful; see the notes after them.", "values": {"gap_slope_with_pressure_meV_per_GPa": null, "gap_slope_with_log_volume_eV": null, "least_direct_gap_slope_with_log_volume_eV": null, "hydrostatic_bulk_modulus_GPa": 81.2}, "structure": {"cell": {"a": 6.095, "c": 16.528}, "sites": [["Ba", "2a", 0, 0, 0.25], ["Ba", "2b", 0, 0, 0], ["Ba", "4f", "1/3", "2/3", 0.1336], ["Ta", "4f", "1/3", "2/3", 0.6596], ["O", "6h", 0.4738, 0.046, 0.25], ["O", "12i", 0.1089, 0.3562, 0.6084]], "relaxed_in": "r²SCAN", "starting_structure": "a calculated one from the Materials Project"}, "ground_state": {"method": "r²SCAN", "program": "dft", "energy_above_hull_meV_per_atom": 0, "band_gap_eV": 4.59, "band_gap_with_spin_orbit_eV": 4.58, "magnetic_order": "none"}, "notes_on_the_results": {"notes": ["With 2% less and more volume (steps of 0.02 in ln V), and the shape and atoms relaxed, the pressure changes by +1.71 and −1.54 GPa, which is a bulk modulus of 81.2 GPa. Each 1% of volume changes a by 0.25% and c by 0.50%.", "The r²SCAN gap changes by +35 meV when squeezed and by −54 meV when stretched. Those make no single slope. The squeezed side alone gives a dE/d ln V of −1.76 eV and the stretched side −2.71, and neither counts as a result.", "The least direct gap changes by +35 meV when squeezed and by −50 meV when stretched. Those make no single slope. The squeezed side alone gives a dE/d ln V of −1.76 eV and the stretched side −2.51, and neither counts as a result.", "The remaining notes are on the crystal's structure and ground state.", "The crystal's relaxation began in space group P2_1/c with 60 atoms in the primitive cell, and ended within 0.03 Å of the higher symmetry of space group P6_3/m."]}, "run_times": {"this_property": ["r²SCAN relaxation in a fixed cell, 5 runs (30 atoms, 108 k-points): from 11 s (1 step) to 35 s (6 steps) on 16 vCPUs (AMD EPYC), summing to 1.9 min.", "r²SCAN single point with band energies, 3 runs (30 atoms, 32 k-points, bands at 24 k-points): 13 to 14 s each on 16 vCPUs (AMD EPYC), summing to 41 s.", "Together these used 42 vCPU-minutes."]}}